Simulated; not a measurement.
{"formula": "AgV4S8", "space_group": "C2/m", "property": "magnetic ground state among collinear orders", "method": {"name": "r²SCAN", "program": "dft", "known_error": "On metals of V to Ni other than oxides and halides in our tests, it told rightly whether a magnet has a net moment or is an antiferromagnet in 82 of 96, made strong magnets' net moments 14% too large on average, and gave moments to 13 of 22 that have no magnetic order. Its competing phases and elements may have used any of our builds. Put on one zero, their energies agreed within 0.13 meV per atom in nine of ten, but about one magnetic run in fifty ended in another state."}, "notes": ["The moments are spins alone, and a site's is that within a sphere whose radius is about 0.4 of its atom's shortest bond.", "A label such as V1 counts that element's sites, in the structure's order.", "Plain r²SCAN's moments in the antiferromagnetic metals that we tested were about right where the measured ones are large, but 1 to 2 μB too high where those are about 2 μB or less. Plain r²SCAN also gives moments, small or large, to many metals that have no magnetic order.", "Without a U, r²SCAN can turn an insulating sulfide or selenide with moments into a metal, as r²SCAN did GaV₄S₈ in our tests, though most such metals had no gap in HSE06 either."], "caution": "Some of these results are doubtful; see the notes after them.", "structure": {"cell": {"a": 11.616, "b": 6.757, "c": 8.26, "beta": 130.46}, "sites": [["Ag", "2a", 0, 0, 0], ["V", "4h", 0, 0.2785, 0.5], ["V", "4i", 0.2637, 0, 0.4885], ["S", "4i", 0.0044, 0, 0.6932], ["S", "4i", 0.4707, 0, 0.2606], ["S", "8j", 0.2327, 0.2563, 0.2804]], "relaxed_in": "r²SCAN", "starting_structure": "a calculated one from the Alexandria database"}, "values": {"magnetic_order": "antiferromagnetic", "kind_of_order_is_decided_in_this_method": false, "net_moment_μB_per_formula_unit": 0.0, "site_moments_μB": {"V1": [1.29, -1.29], "V2": [1.15, -1.15], "S1": [0.05, -0.05], "S2": [0.09, -0.09], "S3": [0.09, -0.09]}, "list_of_orders": [{"order": "the ground state's order (spins opposed in none of the V1–V1 pairs at 2.99 Å, none of the V2–V2 pairs at 3.41 Å, all at 6.20 Å and none at 6.25 Å)", "energy_meV_per_magnetic_atom": -0.6}, {"order": "parallel spins", "energy_meV_per_magnetic_atom": 0}, {"order": "spins opposed in none of the V1–V1 pairs at 2.99 Å, half of the V2–V2 pairs at 3.41 Å, none at 6.20 Å and all at 6.25 Å", "energy_meV_per_magnetic_atom": 30}, {"order": "spins opposed in all of the V1–V1 pairs at 2.99 Å, half of the V2–V2 pairs at 3.41 Å, none at 6.20 Å and none at 6.25 Å", "energy_meV_per_magnetic_atom": 147}]}, "ground_state": {"method": "r²SCAN", "program": "dft", "energy_above_hull_meV_per_atom": 12}, "notes_on_the_results": {"notes": ["By their coarse meshes of k-points, the list's energies can be several meV off.", "The magnetic order is undecided, since the lowest states are too close to rank with confidence. One of them has a net moment of 5.1 μB per formula unit, and the values are for another. Spins are parallel out to 5.91 Å, and opposed in all of the V2–V2 pairs at 6.20 Å and in none at 6.25 Å. The spins form alternating (001) layers, 6.3 Å apart.", "This is the lowest state found from 28 collinear starts. The list's distances and energies, per V, are from rougher runs with fewer k-points, on the structure relaxed from parallel spins. With the full k-points, and relaxed only where that promised a gain, this state lies 0.7 meV per V below parallel spins. Relaxing this order promised next to no gain, so its structure is the one to which the parallel start relaxed. The list leaves out further states, from +30 up."]}}